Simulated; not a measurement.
{"series": "Capture at the levels of Li_Al–S_N in wurtzite AlN", "what_changes": "the charge", "about": "These values are gathered from the members' own records, and the series may have further members that aren't given here. A pair of members is compared in the methods that have both. The methods disagree on it if two put it in opposite orders, each by more than any stated margin, and it's otherwise too close to tell if one is within that margin. Signs are counted likewise. A percentage is null where the mean size is within the margin. Agreement between methods doesn't show that they're right.", "quantities": [{"quantity": "the level above the valence band, in eV", "methods_and_checks": ["DFT, in supercells of 120 to 224 sites, with the screened hybrid HSE06, r²SCAN with 1/ε∞ of exact exchange (DD-r²SCAN), the middle-range hybrid HISS and plain r²SCAN. Each has its own band edges and its own curves, along the line between the two charges' minima. A small v is a vacancy. HSE06's levels passed their lab check, missing 55 measured ones, mostly in Si, Ge and GaN, by 0.13 eV on average (10% of the gap), while HISS's and r²SCAN's failed it. HSE06's differences within a host missed by 0.14 eV, nearly their own mean size, its only three in oxides were about 0.4 eV too shallow, and no gate oxide or silicon nitride was checked."], "members": [{"member": "(+2/+1)", "note": "Its own record has further notes. It's outside the gap in r²SCAN.", "HSE06": 0.41, "DD-r²SCAN": 0.95, "HISS": 0.86, "r²SCAN": -0.06}, {"member": "(+1/0)", "note": "Its own record has further notes.", "HSE06": 0.87, "DD-r²SCAN": 1.41, "HISS": 1.33, "r²SCAN": 0.4}, {"member": "(0/-1)", "note": "Its own record has further notes.", "HSE06": 1.31, "DD-r²SCAN": 1.85, "HISS": 1.78, "r²SCAN": 0.83}], "agreement": {"margin": 0.03, "all methods": {"on_each_member's_sign": {"agree": 2}, "on_each_pair's_order": {"agree": 3, "disagree": 0}}, "DD-r²SCAN against HSE06": {"on_each_member's_sign": {"agree": 3, "disagree": 0}, "on_each_pair's_order": {"agree": 3, "disagree": 0}, "mean_difference": 0.54, "mean_absolute_difference_as_percent_of_the_mean_size": 62.5, "mean_absolute_difference_in_changes_between_members_as_percent_of_their_mean_size": 0.0}, "HISS against HSE06": {"on_each_member's_sign": {"agree": 3, "disagree": 0}, "on_each_pair's_order": {"agree": 3, "disagree": 0}, "mean_difference": 0.46, "mean_absolute_difference_as_percent_of_the_mean_size": 53.3, "mean_absolute_difference_in_changes_between_members_as_percent_of_their_mean_size": 2.2}, "r²SCAN against HSE06": {"on_each_member's_sign": {"agree": 2}, "on_each_pair's_order": {"agree": 3, "disagree": 0}, "mean_difference": -0.473, "mean_absolute_difference_as_percent_of_the_mean_size": 54.8, "mean_absolute_difference_in_changes_between_members_as_percent_of_their_mean_size": 1.1}}}, {"quantity": "the mean of the two charges' relaxation energies, in eV", "methods_and_checks": ["DFT, in supercells of 120 to 224 sites, with the screened hybrid HSE06, r²SCAN with 1/ε∞ of exact exchange (DD-r²SCAN), the middle-range hybrid HISS and plain r²SCAN. Each has its own band edges and its own curves, along the line between the two charges' minima. A small v is a vacancy. These missed their lab check: 20 in HSE06, mostly in GaN, were too large by 0.17 eV on average (53% of their mean), as an offset and not a factor, though changes within a host were good to 28%."], "members": [{"member": "(+2/+1)", "note": "Its own record has further notes. r²SCAN's rests on an extended curve.", "HSE06": 0.8, "DD-r²SCAN": 0.91, "HISS": 0.97, "r²SCAN": 0.58}, {"member": "(+1/0)", "note": "Its own record has further notes.", "HSE06": 0.77, "DD-r²SCAN": 0.9, "HISS": 0.97, "r²SCAN": 0.54}, {"member": "(0/-1)", "note": "Its own record has further notes.", "HSE06": 0.81, "DD-r²SCAN": 0.9, "HISS": 0.96, "r²SCAN": 0.63}], "agreement": {"margin": 0.03, "all methods": {"on_each_member's_sign": {"agree": 3, "disagree": 0}, "on_each_pair's_order": {"agree": 0, "disagree": 0, "too_close_to_tell": 3}}, "DD-r²SCAN against HSE06": {"on_each_member's_sign": {"agree": 3, "disagree": 0}, "on_each_pair's_order": {"agree": 0, "disagree": 0, "too_close_to_tell": 3}, "mean_difference": 0.11, "mean_absolute_difference_as_percent_of_the_mean_size": 13.9, "mean_absolute_difference_in_changes_between_members_as_percent_of_their_mean_size": null}, "HISS against HSE06": {"on_each_member's_sign": {"agree": 3, "disagree": 0}, "on_each_pair's_order": {"agree": 0, "disagree": 0, "too_close_to_tell": 3}, "mean_difference": 0.173, "mean_absolute_difference_as_percent_of_the_mean_size": 21.8, "mean_absolute_difference_in_changes_between_members_as_percent_of_their_mean_size": null}, "r²SCAN against HSE06": {"on_each_member's_sign": {"agree": 3, "disagree": 0}, "on_each_pair's_order": {"disagree": 0, "too_close_to_tell": 2}, "mean_difference": -0.21, "mean_absolute_difference_as_percent_of_the_mean_size": 26.5, "mean_absolute_difference_in_changes_between_members_as_percent_of_their_mean_size": null}}}, {"quantity": "the classical barrier to capturing a hole, in eV, where the level is in the gap and the curves give one under 2.5", "methods_and_checks": ["DFT, in supercells of 120 to 224 sites, with the screened hybrid HSE06, r²SCAN with 1/ε∞ of exact exchange (DD-r²SCAN), the middle-range hybrid HISS and plain r²SCAN. Each has its own band edges and its own curves, along the line between the two charges' minima. A small v is a vacancy. These missed their lab check: half of 16 in HSE06 were 0.12 to 2.3 eV where the measured activation energy is under 0.09, so a high one doesn't show that the real capture is slow."], "members": [{"member": "(+2/+1)", "note": "Its own record has further notes.", "HSE06": 0.05, "DD-r²SCAN": 0.0, "HISS": 0.0}, {"member": "(+1/0)", "note": "Its own record has further notes. HSE06's, DD-r²SCAN's and HISS's rest on an extended curve.", "HSE06": 0.01, "HISS": 0.05, "r²SCAN": 0.01}, {"member": "(0/-1)", "note": "Its own record has further notes. HSE06's, DD-r²SCAN's, HISS's and r²SCAN's rest on an extended curve."}]}]}